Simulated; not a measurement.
{"formula": "WMoS4", "space_group": "P-6m2", "property": "point defect", "of": {"defect": "Nb on W's site"}, "method": {"name": "HSE06 supercell at one k-point, with the atoms held where r²SCAN+rVV10 left them after a search in PBEsol, and corrected for its size", "program": "VASP 6.6.1, with our DFT code for the band gap and the permittivities, and pydefect 0.10.1 for the correction", "known_error": "Only two deep acceptors' levels were checked, which were 0.06 and 0.13 eV deeper than measured."}, "notes": ["Charges from +1 to −1 were calculated, in a supercell of 54 atoms whose images lie 9.5 Å apart. There, at one mean-value k-point, away from Γ, VASP relaxed eight defect structures with PBEsol, and then, with r²SCAN+rVV10, the best at each charge that the defect held. A relaxation stops, often at its first step in the second functional, once it is predicted to gain under 4 meV more in the first or 8 meV in the second, and that gain is counted. One that runs out of steps may have up to 50 meV left. The size correction (after Kumagai and Oba) uses a static permittivity of 5.6 to 14.1 by axis.", "Where Nb has a partly filled d or f shell, its levels are less sure, since its structures and spins are r²SCAN's, and a hybrid too can misplace such a shell.", "Only the nearest neighbours are listed, so longer bonds may be left out."], "caution": "Some of these results are doubtful; see the notes after them.", "structure": {"cell": {"a": 3.171, "c": 12.464}, "sites": [["W", "1a", 0, 0, 0], ["Mo", "1d", "1/3", "2/3", 0.5], ["S", "2g", 0, 0, 0.3751], ["S", "2h", "1/3", "2/3", 0.1253]], "relaxed_in": "r²SCAN+rVV10", "starting_structure": "a calculated one from the Alexandria database"}, "values": {"host_band_gap_eV": 1.37, "stable_charges": [0, -1], "transition_levels": [{"charges": "0/-1", "above_valence_band_eV": null, "below_conduction_band_eV": null}]}, "ground_state": {"method": "r²SCAN+rVV10", "program": "our DFT code", "energy_above_hull_meV_per_atom": 0, "magnetic_order": "none"}, "notes_on_the_results": {"notes": ["VASP then ran HSE06 on two of the defect's structures and on the perfect cell, with the atoms held. Those are the states that were stable in r²SCAN or might become so, and the hybrid hasn't tested any other charge. The valence-band top is the perfect cell's highest level, moved by r²SCAN's step from its k-point to the true top, and the gap of 1.4 eV is HSE06's by our DFT code. These values leave out spin–orbit coupling, which narrows the ground state's gap by 0.02 eV.", "A carrier is widely spread in the hybrid. In so small a cell its exchange with itself and the size correction then make its level too deep, so that isn't settled. In our tests such acceptors came out 0.15 to 0.35 eV deeper than measured.", "As the Fermi level rises through the gap, the defect's charge goes from 0 to −1. (0/−1) isn't settled, and came out 0.27 eV above the valence-band top and 1.10 eV below the conduction-band bottom. No positive state was found to be stable in the gap.", "Counting from the valence-band top, the study from r²SCAN+rVV10's energies, in the same gap, has (0/−1) shallow, about 0.09 eV from the valence-band top by a hydrogen-like model.", "At a charge of 0, with one unpaired electron, it has 6 S at 2.45 Å, where W had 6 S at 2.41 Å. At a charge of −1, it has 6 S at 2.45 Å, where W had 6 S at 2.41 Å.", "At a charge of 0 a carrier has a wide orbital, which in so small a cell gains up to 0.13 eV too much by exchange with itself, so it may be bound that much less.", "The remaining notes are on the crystal's structure and ground state.", "The crystal's relaxation began in space group P3m1 with 6 atoms in the primitive cell, and ended within 0.03 Å of the higher symmetry of space group P-6m2.", "At its size, the gap in r²SCAN+rVV10 is typically 20 to 40% too narrow, by our tests, and can be under half the real one."]}, "run_times": {"this_property": ["Our DFT code, r²SCAN single point, 2 runs (6 atoms): 5 s (98 k-points) and 8 s (432 k-points) on 4 vCPUs (AMD EPYC).", "Our DFT code, r²SCAN single point with band energies, 3 runs (6 atoms, 225 k-points): from 5 s (bands at 17 k-points) to 13 s (bands at 179 k-points) on 4 vCPUs (AMD EPYC), summing to 24 s.", "Our DFT code, HSE06 single point with band energies (6 atoms, 225 k-points, bands at 1 k-point): 37 s on 16 vCPUs (AMD EPYC).", "Our DFT code, HSE06 single point (6 atoms, 225 k-points): 27 s on 16 vCPUs (AMD EPYC).", "Our DFT code, r²SCAN DFPT Γ-point phonons, permittivity and Born charges with their ground state (6 atoms, 225 k-points, 4,704-point non-uniform k-mesh for the field's response in a reduced basis): 7.6 min on 16 vCPUs (AMD EPYC).", "pydefect, finite-size charge corrections, 8 runs: 2 to 4 s each on 4 vCPUs (AMD EPYC), summing to 22 s.", "Its runs, timed or not, include those on the perfect crystal, and the semilocal search for the defect's structures."]}}